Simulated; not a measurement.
{"series": "The resistance of grain boundaries in Co (fcc): the misorientation of the (111) twin, on other planes through [1-10]", "what_changes": "the plane's inclination to (111). A member keeps its usual name, which may be another description of the same boundary.", "about": "These values are gathered from the members' own records, and the series may have further members that aren't given here. A pair of members is compared in the methods that have both. The methods disagree on it if two put it in opposite orders, each by more than any stated margin, and it's otherwise too close to tell if one is within that margin. Signs are counted likewise. A percentage is null where the mean size is within the margin. Agreement between methods doesn't show that they're right.", "quantities": [{"quantity": "the specific resistance at 300 K, in fΩ m²", "methods_and_checks": ["The resistance leaves out the perfect crystals' ballistic one. In a magnet each spin's resistance is found alone, and the two are combined in parallel. This method missed its lab check. As a share of what measured polycrystals show for each boundary crossed, which is itself uncertain by up to twofold, the median resistance of clean coincidence boundaries was about 90% in Al, 20% in Cu and 20% in Ni. Against less certain measurements it was about 50% in Au and 80% in Mo. Aluminium's coherent twin resisted 9 times as much as in its one measurement, in each of two programs. Earlier studies by this method missed too, as real boundaries in bulk metals resisted more than the calculated ones."], "members": [{"member": "Σ3 (111)[1-10] symmetric tilt boundary, at 0°"}, {"member": "Σ3 (771)/(113)[1-10] asymmetric tilt boundary, at 29.5°"}, {"member": "Σ3 (110)/(114)[1-10] asymmetric tilt boundary, at 35.3°"}, {"member": "Σ3 (55-1)/(117)[1-10] asymmetric tilt boundary, at 43.3°"}, {"member": "Σ3 (22-1)/(001)[1-10] asymmetric tilt boundary, at 54.7°"}, {"member": "Σ3 (55-7)/(-1-13)[1-10] asymmetric tilt boundary, at 80.0°"}, {"member": "Σ3 (112)[1-10] symmetric tilt boundary, at 90°"}]}]}